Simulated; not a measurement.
{"step": "cyclo[CCH(O)CHCHCHCH]* + O* → cyclo[CCCH(O)CHCHCH]* + OH*", "face": "Rh(211)", "about": "Part of a network of reactions for the thermal atomic layer deposition of Rh on itself. The slab was cut from the crystal at rev-vdW-DF2's lattice (a = 3.811 Å), and is 8.4 Å thick, with its lowest 50% of atoms held. It has (111) terraces three atoms wide, between (100) steps. In rev-vdW-DF2's tests of this slab with Cl, CO and an adatom, a finer k-mesh than the energies' moved an energy of adsorption by up to 0.02 eV (1.3%), a wider cell (where the site was the same) by 0.006 eV (0.4%), and more held layers by 0.03 eV (1.7%), where the percentages are of those energies' mean size. The clean slab has no moment in rev-vdW-DF2, but r²SCAN+rVV10 has a magnetic state that is 2 meV an atom lower, which isn't used.", "method": "Plane-wave PAW DFT in our DFT code. rev-vdW-DF2 made the structures and vibrations, from starts that learned potentials proposed, and r²SCAN+rVV10, optB88-vdW and RPBE are single points on those structures. optB88-vdW is close kin to rev-vdW-DF2, so their agreement shows little, and RPBE has no dispersion, so it binds large fragments too weakly. A star marks what is adsorbed. Each fragment is alone in its cell on a clean face, where a film that grows is crowded and rough. Energies are electronic, with no zero-point energy unless they say so. The slab is Rh72, with its lowest 36 atoms held, in a cell of 1.07 nm² by 25 Å, with a dipole correction. Its k-mesh is 2×2 shifted for structures and 3×3 for energies, which are extrapolated from a Gaussian smearing of 0.2 eV. Each energy had a search for lower electronic states. rev-vdW-DF2's also tested for a magnet, and the other methods have spin only where it found one. Wavenumbers are with the slab held still, so by the reduced mass the stretch of a bond to one of its atoms is too low, by up to about half where that atom is much the lighter. Reactants and products are each at their lowest found, and apart, from runs that aren't among those timed here. Atoms count as bonded within 1.22 times the sum of their covalent radii plus 0.1 Å, and hollows of different stacking aren't told apart.", "search": "The learned potential PET-MAD began 18 scans and 40 guesses with the bonds half made, and refined the lowest, which it also tried at 24 other places. Another learned potential climbed from 32 copies of the lowest tops. DFT tried 2 of the lowest paths, and a lower one may exist. Moves between sites and conformers are taken to be faster than the step. One calculator jumped between all these structures, which is the likely cause of any warning on its trajectory's energy.", "known_errors": ["Against 15 barriers of small molecules on Ru, Rh, Ir and NiAl, derived from measurements (three are those of functionals that match molecular beams, one of them RPBE), the mean absolute error was 0.41 eV (46% of the mean size) in rev-vdW-DF2, 0.50 (55%) in r²SCAN+rVV10, 0.35 (39%) in optB88-vdW and 0.16 (18%) in RPBE. On average rev-vdW-DF2 put the 7 from the gas 0.56 eV (77%) too low, the 5 splittings on the surface 0.29 eV (31%) too low and the 3 recombinations 0.28 eV (22%) too high. In rev-vdW-DF2, 29 differences between them of over 0.2 eV (0.87 on average) were 58% off, and 86% had the right sign. So rev-vdW-DF2 missed our pass mark (0.2 eV and 25%, with differences under 50% off and 85% right in sign). RPBE met it. Trends between faces are barely tested. No measured case had a halogen, a precursor or a large ligand, or was on Mo or a silicide.", "A random 162 steps were searched again on PET-MAD alone, about three times as hard and from another seed. In rev-vdW-DF2 its top was over 0.1 eV lower (about 14% of a typical barrier) in 24, and that much higher in 11. Only 10 of the lower ones were converged saddles that lead to the products, and those were at most 0.5 eV lower.", "As a test of the program alone, VASP made r²SCAN+rVV10 single points on the same structures for 1099 steps of smaller fragments without spin. Its barriers differed from our DFT code's by a mean 0.004 eV (0.6% of their mean size), and by at most 0.03."], "outcome": "The top is a saddle that was converged on DFT's forces, with a negative curvature along its mode. DFT relaxations from its two sides gave the structures before and after it. Those could stop at 0.05 eV/Å, so either may be a shelf and no true minimum.", "top_above_the_reactants_eV": {"rev-vdW-DF2": 1.14, "r²SCAN+rVV10": 1.25, "optB88-vdW": 1.14, "RPBE": 1.08, "range": "0.17 eV, 15% of their mean size (0.11 eV without RPBE)"}, "reaction_energy_eV": {"rev-vdW-DF2": -0.22, "r²SCAN+rVV10": -0.29, "optB88-vdW": -0.17, "RPBE": -0.31, "range": "0.14 eV, 57% of their mean size (0.12 eV without RPBE)", "signs": "agree"}, "rates": {"about": "By transition-state theory, at kT/h over the highest in free energy of the top and the two sides, with no tunnelling, diffusion or count of equivalent paths. Where two fragments meet, a constant is per site, and is to be multiplied by both coverages. The adsorbate's atoms vibrate harmonically on a rigid slab, with imaginary modes and those under 50 cm⁻¹ raised to that, which understates the entropy of what is loosely bound.", "°C": [200, 300, 400], "forward": {"rev-vdW-DF2_zero_point_change_to_the_top_eV": -0.16, "rev-vdW-DF2_prefactor_over_the_top_at_300_°C_per_s": "1.1e+13", "log10_rate_constant_per_s": {"rev-vdW-DF2": [2.6, 4.5, 5.8], "r²SCAN+rVV10": [1.4, 3.5, 5.0], "optB88-vdW": [2.5, 4.4, 5.8], "RPBE": [3.2, 5.0, 6.2], "range": [1.8, 1.5, 1.2], "range_without_RPBE": [1.2, 1.0, 0.8]}}, "backward": {"rev-vdW-DF2_zero_point_change_to_the_top_eV": -0.15, "rev-vdW-DF2_prefactor_over_the_top_at_300_°C_per_s": "5.3e+12", "log10_rate_constant_per_s": {"rev-vdW-DF2": [-0.3, 2.0, 3.7], "r²SCAN+rVV10": [-2.1, 0.5, 2.3], "optB88-vdW": [0.3, 2.5, 4.0], "RPBE": [-0.6, 1.8, 3.4], "range": [2.4, 2.0, 1.7], "range_without_RPBE": [2.4, 2.0, 1.7]}}}, "in_rev-vdW-DF2": {"apart": {"cyclo[CCH(O)CHCHCHCH]*": "O to 2 Rh; C to 2 Rh; C to 1 Rh (×4)", "O*": "O to 2 Rh", "OH*": "O to 2 Rh", "cyclo[CCCH(O)CHCHCH]*": "O to 2 Rh; C to 2 Rh (×2); C to 1 Rh (×3)"}, "along_the_path": {"before": {"eV_against_the_top_on_the_structures_mesh": -0.84, "parting_C5–H6_Å": 1.11, "forming_H6–O13_Å": 2.84, "bonded": "O to 2 Rh (×2); C to 2 Rh; C to 1 Rh (×4)"}, "top": {"eV_against_the_top_on_the_structures_mesh": 0.0, "parting_C5–H6_Å": 1.42, "forming_H6–O13_Å": 1.3, "bonded": "O to 2 Rh (×2); C to 2 Rh; C to 1 Rh (×3)"}, "after": {"eV_against_the_top_on_the_structures_mesh": -1.29, "parting_C5–H6_Å": 3.54, "forming_H6–O13_Å": 0.98, "bonded": "O to 2 Rh (×2); C to 2 Rh (×2); C to 1 Rh (×3)"}}, "at_the_top": {"bonds_to_the_slab_Å": {"O1–Rh(s)": [2.06, 2.17], "C4–Rh(s)": [2.02, 2.16], "C5–Rh(s)": [2.08], "C9–Rh(s)": [2.52], "C11–Rh(s)": [2.08], "O13–Rh(s)": [1.99, 2.02]}, "own_bonds_Å": {"O1–C2": 1.44, "C2–C4": 1.51, "C4–C5": 1.45, "C5–C7": 1.42, "C7–C9": 1.42, "C2–C11": 1.53, "C9–C11": 1.45}, "bader_charge_e": -1.35, "bader_charges_e": {"O1": -0.92, "C2": 0.49, "C4": -0.2, "C5": -0.24, "C7": -0.03, "C9": -0.1, "C11": -0.1, "O13": -0.84}, "work_function_eV": {"clean": 5.15, "with_it": 4.83}, "d_band_centre_of_the_bonded_atoms_when_clean_eV": -1.73, "largest_move_of_a_slab_atom_Å": 0.11, "wavenumbers_cm-1": "1621i 110 139 210 218 298 306 325 352 365 447 480 491 503 534 596 645 736 787 839 883 904 948 961 974 1054 1104 1110 1168 1189 1226 1283 1297 1363 1375 2824 2992 3040 3076", "structure_Å": "O1 0.00 0.00 0.83; C2 -0.72 1.08 1.44; H3 -0.17 1.31 2.38; C4 -0.76 2.31 0.58; C5 -1.59 3.42 1.01; H6 -0.94 4.61 1.41; C7 -2.84 3.10 1.61; H8 -3.53 3.90 1.91; C9 -3.15 1.75 1.94; H10 -4.02 1.55 2.57; C11 -2.17 0.69 1.79; H12 -2.25 -0.14 2.50; O13 -0.22 5.69 1.48; Rh(s) 0.47 0.23 -1.28; Rh(s) -1.03 -1.59 0.02; Rh(s) -1.64 1.90 -1.35; Rh(s) 0.79 2.79 -0.63; Rh(s) -1.39 4.47 -0.77; Rh(s) -3.11 0.11 0.03; Rh(s) -1.00 6.93 0.09; Rh(s) 1.13 5.32 0.07"}}, "run_times": ["a search for a fragment's poses with the learned potential PET-MAD (84 atoms): 568 s on 16 vCPUs (Intel Xeon).", "a search for a step's saddles with the learned potential PET-MAD (85 atoms): 1,085 s on 16 vCPUs (AMD EPYC).", "rev-vdW-DF2 search for a saddle and its ends in our DFT code, with the learned potential PET-MAD choosing the steps (85 atoms): 813 s on 16 vCPUs (AMD EPYC).", "rev-vdW-DF2 relaxation of a slab in our DFT code (72 atoms): 34 s on 16 vCPUs (AMD EPYC).", "rev-vdW-DF2 single point on a slab in our DFT code, with a search for lower electronic states, 3 runs (72 to 85 atoms): 25 to 626 s each on 16 vCPUs (AMD EPYC, Intel Xeon).", "r²SCAN+rVV10 single point on a slab in our DFT code, with a search for lower electronic states, 2 runs (72 to 85 atoms): 122 to 185 s each on 16 vCPUs (AMD EPYC).", "optB88-vdW single point on a slab in our DFT code, with a search for lower electronic states, 2 runs (72 to 85 atoms): 38 to 66 s each on 16 vCPUs (AMD EPYC).", "RPBE single point on a slab in our DFT code, with a search for lower electronic states, 2 runs (72 to 85 atoms): 29 to 50 s each on 16 vCPUs (AMD EPYC).", "searches for saddles and their ends with a learned potential, and not DFT (85 atoms): 20 s on one shared H100.", "rev-vdW-DF2 force constants of an adsorbate by finite differences in our DFT code, 3 runs (85 atoms): 442 to 547 s each on 16 vCPUs (AMD EPYC)."]}